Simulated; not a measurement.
{"formula": "Sr3PtIn3Ge2", "space_group": "P-62m", "property": "Bader charges", "method": {"name": "r²SCAN, with Bader's analysis of the density", "program": "our DFT code", "known_error": "In our tests on over 100 crystals, our DFT code's and VASP's mean charges of an element differed by 0.01 e in the median, and by about 0.3 e at most, in perchlorates, where our DFT code's match a calculation with all the electrons."}, "notes": ["A Bader charge is not an oxidation state: in a salt it's usually smaller, and in an alloy it also counts how the atoms share the space.", "Our own script averages the atoms' charges, and gives any maximum of the density on a bond between two like atoms of a non-metal or metalloid to those atoms.", "Electrons between the atoms, as in an electride, count as an atom's unless the density has a maximum there.", "The values leave out spin–orbit coupling."], "structure": {"cell": {"a": 7.558, "c": 4.606}, "sites": [["Sr", "3f", 0.4166, 0, 0], ["Pt", "1a", 0, 0, 0], ["In", "3g", 0.7621, 0, 0.5], ["Ge", "2d", "1/3", "2/3", 0.5]], "relaxed_in": "r²SCAN", "starting_structure": "a calculated one from the Alexandria database"}, "values": {"mean_charges_e": {"Sr": 1.34, "Pt": -1.52, "In": 0.08, "Ge": -1.36}, "mean_basin_volumes_Å3": {"Sr": 19.2, "Pt": 29.7, "In": 25.2, "Ge": 32.4}}, "ground_state": {"method": "r²SCAN", "program": "our DFT code", "energy_above_hull_meV_per_atom": 39, "magnetic_order": "none"}, "run_times": {"this_property": ["Our DFT code, r²SCAN single point with Bader charges (9 atoms, 539 k-points): 34 s on 4 vCPUs (AMD EPYC)."]}}